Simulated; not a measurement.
{"formula": "CrTi3S6", "space_group": "P-31c", "property": "orbital make-up of the electronic states", "method": {"name": "r²SCAN, with Löwdin's projections of the states", "program": "our DFT code", "known_error": "In our tests on 61 crystals, our DFT code and VASP agreed within 0.05 eV on a centre and 1 point on a share nine times in ten, but another choice of orbitals often changes a share by 10 to 60% of itself, and typically moves a centre by 0.1 eV, or by 0.3 for an early metal's d and 0.7 for a metal's p."}, "notes": ["Our DFT code projects the states on free atoms' orbitals, made orthogonal by Löwdin's method, and our own script averages over energy, so counts and shares are approximate.", "A shell's centre is the mean energy of the middle 80% of its filled states, over all its element's atoms, and its marks are the means around their 10% and 90% points. Its count includes its share of the bonds, so a formally empty shell has one too.", "Energies are from the Fermi level, and states are counted down to −17 eV. A shell may have gaps between its marks, so its centre is a mean and needn't be a level. Weight in a distant band can pull a mark far out, and the centre too.", "Densities of states are of both spins, and are converged to about 5%, except beside narrow peaks and in dips. Those at the Fermi level are averaged over about 0.1 eV, so beside a steep edge they take in its tail.", "The rest of the states lies in shells that aren't named, such as most elements' outer s, or in no orbital, as between the atoms. Most metals' empty p shells aren't projected on, so their neighbours' counts and shares take in part of that weight.", "The remaining notes are on the crystal's structure and ground state.", "Without a U, r²SCAN can turn an insulating sulfide or selenide with moments into a metal, as r²SCAN did GaV₄S₈ in our tests, though most such metals had no gap in HSE06 either.", "r²SCAN can give a metal moments that are too large, or that the real one lacks, and can choose the wrong order."], "values": {"filled_shells": {"Cr 3d": {"electrons_per_atom": 4.8, "centre_eV": -2.71, "lower_mark_eV": -5.9, "upper_mark_eV": -0.7}, "Ti 3d": {"electrons_per_atom": 2.8, "centre_eV": -3.26, "lower_mark_eV": null, "upper_mark_eV": -0.2}, "S 3p": {"electrons_per_atom": 4.6, "centre_eV": -4.08, "lower_mark_eV": -5.9, "upper_mark_eV": -2.2}}, "states_at_the_fermi_level_per_eV_per_atom": 0.42, "mean_states_per_eV_per_atom_in_ranges_from_the_fermi_level": {"−1.5 to 0 eV": 0.28, "−0.3 to 0 eV": 0.53, "0 to 0.3 eV": 0.46, "0 to 1.5 eV": 0.83}, "shares_at_the_fermi_level_percent": {"Ti 3d": 70, "S 3p": 13, "Cr 3d": 12, "the rest": 5}, "states_at_the_fermi_level_per_eV_per_atom_of_its_element": {"Cr 3d": 0.5, "Ti 3d": 0.99, "S 3p": 0.095}}, "structure": {"cell": {"a": 5.915, "c": 11.682}, "sites": [["Cr", "2c", "1/3", "2/3", 0.25], ["Ti", "2b", 0, 0, 0], ["Ti", "4f", "1/3", "2/3", 0.508], ["S", "12i", 0.0065, 0.3362, 0.1236]], "relaxed_in": "r²SCAN", "starting_structure": "a calculated one from the Open Quantum Materials Database"}, "ground_state": {"method": "r²SCAN", "program": "our DFT code", "energy_above_hull_meV_per_atom": 2, "magnetic_order": "antiferromagnetic"}, "notes_on_the_results": {"notes": ["Part of Ti 3d lies far down, among the s bands, which pull its lower mark down to −8.2 eV, so that isn't given as a value.", "Within 1.5 eV of the Fermi level the density of states, per eV and atom and averaged over about 0.1 eV, is highest (1.26) at +1.20 eV. Unaveraged, it is under 0.002, as in a gap or a very light band, from about −1.03 to −0.78 eV."]}, "run_times": {"this_property": ["Our DFT code, r²SCAN single point with density of states (20 atoms, 147 k-points, 1,014-point k-mesh for the density of states, spin-polarised): 1.9 min on 16 vCPUs (AMD EPYC)."]}}